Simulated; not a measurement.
{"formula": "Cs2HPO4·2H2O", "space_group": "P2_1/c", "property": "lattice thermal conductivity", "of": {"temperature_K": 600}, "method": {"name": "the phonons' Boltzmann equation with three-phonon, four-phonon and isotope scattering, and wave-like tunnelling between branches, on forces from r²SCAN", "program": "The DFT code, phono3py 4.13 and FourPhonon 1.3, with our own scripts for the force constants", "known_error": "In our tests near 300 K, some in PBEsol, crystals that were too anharmonic for this method or had imaginary modes came out at 0.3 to 4 times the measured value."}, "notes": ["An element's sites are numbered in the order in which the structure lists them.", "Wavevectors q are in the reciprocal axes of the conventional cell.", "The remaining notes are on the crystal's structure and ground state.", "The gap in r²SCAN is typically 20 to 30% too narrow, by our tests."], "caution": "Some of these results are doubtful; see the notes after them.", "values": {"conductivity_W_per_m_K": null}, "structure": {"cell": {"a": 7.55, "b": 14.189, "c": 8.009, "beta": 117.29}, "sites": [["Cs", "4e", 0.241, 0.2318, 0.2452], ["Cs", "4e", 0.2488, 0.5813, 0.7546], ["H", "4e", 0.138, 0.0789, 0.4554], ["H", "4e", 0.1935, 0.0213, 0.8795], ["H", "4e", 0.2728, 0.7352, 0.4812], ["H", "4e", 0.3105, 0.0241, 0.6228], ["H", "4e", 0.3638, 0.0764, 0.049], ["P", "4e", 0.2472, 0.6439, 0.2396], ["O", "4e", 0.0871, 0.5842, 0.2557], ["O", "4e", 0.1557, 0.7143, 0.0769], ["O", "4e", 0.2228, 0.0792, 0.9554], ["O", "4e", 0.2792, 0.0828, 0.5493], ["O", "4e", 0.3596, 0.7041, 0.4314], ["O", "4e", 0.4129, 0.5849, 0.2329]], "relaxed_in": "r²SCAN", "starting_structure": "a measured one from the Crystallography Open Database"}, "ground_state": {"method": "r²SCAN", "program": "dft", "energy_above_hull_meV_per_atom": 0, "magnetic_order": "none"}, "notes_on_the_results": {"notes": ["The conductivity isn't settled, since at 600 K the calculated widths of its phonons are on average 41.4% of their frequencies, counting none as over 100%, and we trust this perturbation theory only up to 8%. Without four-phonon scattering, whose calculated rates are unsure once they are so high, the mean width would be 10.8%. The fitted force constants give no imaginary phonon.", "The solution itself came to 1.65 W/(m K), as a mean over directions. That and the figures below may be far off, and count as no values. In our tests, crystals that were too anharmonic mostly came out at 0.4 to 0.9 times their measured conductivities, but CuI at 4 times. The force constants were fitted to the forces in 70 randomly displaced supercells, with Born charges found by perturbation theory with r²SCAN.", "By direction, the solution came to 1.69 W/(m K) along a, 1.56 along b and 1.34 along c, and its principal values are 1.26, 1.56 and 2.12. The lowest lies 18° from c.", "The heat capacity is 2.27 MJ/(m³ K). In displacements as large as classical thermal motion's, the cubic forces are 26% of the harmonic ones. The strongest bonds set that figure, which says little of a loosely held atom. Over all the modes, most of which carry little heat, the phonons' widths are on average 41.4% of their frequencies, and would be 10.8% without four-phonon scattering. Four-phonon collisions make 41% of the scattering of those that carry the heat.", "Half of the heat is carried by phonons below 28 cm⁻¹, and nine tenths below 229, in a spectrum that reaches 3437 and whose widest gap runs from 1678 to 2776. Half is carried by free paths of over 1.9 nm, in modes that hold 0.49% of the heat capacity. Half is carried by phonons that are faster than 1.5 km/s, and half by those that live longer than 1.3 ps. These medians follow whichever modes still carry the heat, so more scattering can raise them.", "By frequency, in steps of 100 cm⁻¹ from zero, the shares of the heat are 86, 2, 3, 0, 2 and 4%, with 3% above 600. By branch, counted from the lowest at each wavevector, the first 6 carry 29, 22, 12, 5, 3 and 1%, and the other 162 together 28%.", "These are the 8 modes with the largest shares of the heat on this mesh of 75 wavevectors, each with its number of equivalent wavevectors, its frequency, speed and lifetime, and their joint share: branch 3 at q = (0, 0, 1/5), ×2, 30 cm⁻¹, 2.9 km/s, 2.8 ps, 6.8%; branch 2 at q = (1/5, 1/3, −1/5), ×4, 21 cm⁻¹, 2.5 km/s, 1.9 ps, 6.0%; branch 1 at q = (1/5, 0, −1/5), ×2, 18 cm⁻¹, 2.6 km/s, 2.8 ps, 5.6%; branch 2 at q = (1/5, 1/3, 0), ×4, 27 cm⁻¹, 2.2 km/s, 1.5 ps, 3.6%; branch 2 at q = (1/5, 0, 0), ×2, 14 cm⁻¹, 1.4 km/s, 6.0 ps, 3.6%; branch 1 at q = (0, 0, 1/5), ×2, 19 cm⁻¹, 2.0 km/s, 2.4 ps, 2.7%; branch 1 at q = (1/5, 0, 0), ×2, 13 cm⁻¹, 1.4 km/s, 4.5 ps, 2.6%; branch 1 at q = (0, 1/3, 1/5), ×4, 16 cm⁻¹, 1.3 km/s, 3.1 ps, 2.6%. The modes nearest Γ also stand for the longer waves that the mesh misses, so their shares, and those of the lowest frequencies, depend on the mesh. The four-phonon rates are sampled at random, so the lifetime and share of a mode that is scattered mostly that way can be far off.", "It would be 7% higher without four-phonon scattering, the same with one isotope of each element, and the same by relaxation times, which treat every collision as resisting the flow. Tunnelling between modes gives 94% of it, or 1.6 W/(m K), which is left out of the shares of the heat above. In grains of 100 nm, whose walls scatter every phonon, it is 1.64 W/(m K), or 99% as much. That includes 1.6 W/(m K) of tunnelling, which was calculated again with the walls' scattering added to the modes' widths. Of the heat in those grains, tunnelling aside, half is carried below 29 cm⁻¹ and nine tenths below 234, and the lowest three branches carry 62%. With tunnelling, the conductivity within such a grain is 1.69 W/(m K) along a, 1.55 along b and 1.34 along c. Tunnelling isn't calculated again for the mean values without four-phonon scattering and with one isotope of each element, but is held at 1.6 W/(m K).", "By the fitted force constants, the lowest optical mode at Γ is 21 cm⁻¹, moving the atoms mostly along a, with 64% of its kinetic energy on Cs (35% on Cs1 and 30% on Cs2) and 26% on O; and the lowest mode of the waves that double the cell, at q = (0, 1/2, 0), is 14 cm⁻¹, moving the atoms mostly along a, with 67% of its kinetic energy on Cs (34% on Cs1 and 33% on Cs2) and 24% on O. Under 40 cm⁻¹ the fit can be off by tens of cm⁻¹, and can hide a weak instability. A mode can be low because its atoms are heavy, so these shares needn't show which atom is held most loosely.", "At 600 K its phonons are strongly damped. Heat then also shifts their frequencies, which is left out, and can change the value by a third or more. The widths and the four-phonon share may be too high, and the conductivity too low, since the crystal has stiff bonds, with phonons up to 3437 cm⁻¹, and where such bonds swing, as in a molecular ion, this method can overstate four-phonon scattering. Hydrogen's zero-point motion is large, and its effect on the force constants is left out. In our test, r²SCAN gave LiH 1.5 times its measured conductivity, and NaH 3 times a pressed pellet's.", "A separate calculation of its harmonic spectrum, by frozen waves, found no imaginary mode at its own wavevectors."]}, "run_times": {"this_property": ["Drawing of randomly displaced supercells: 10 s on 4 vCPUs (Intel Xeon).", "r²SCAN single point, 74 runs: from 12 s (168 atoms, 2 k-points) to 87 s (280 atoms, 4 k-points) on 16 vCPUs (Intel Xeon), summing to 40 min.", "r²SCAN DFPT permittivity and Born charges with their ground state (56 atoms, 18 k-points, further k-points of its own for the field's response): 79 s on 16 vCPUs (Intel Xeon).", "phono3py and FourPhonon, phonon Boltzmann transport with three-phonon scattering and randomly sampled four-phonon processes, after a fit of force constants to given forces (56 atoms, 75 three-phonon q-points): 19 min on 32 vCPUs (AMD EPYC).", "Together these used 21 vCPU-hours."]}}